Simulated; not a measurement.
{"formula": "CuFeF6", "space_group": "Fm-3m", "property": "relaxed structure and formation energy", "method": {"name": "r²SCAN+U (U = 3 eV on Cu and 2.5 eV on Fe)", "program": "dft", "known_error": "On oxides, oxysalts and halides of mono- and divalent Cu in our tests, each left out of the fit of its elements' energies, it missed measured formation enthalpies by 0.02 eV per atom on average. Its competing phases and elements may have used one too. Put on one zero, their energies agreed within 0.13 meV per atom in nine of ten, but about one magnetic run in fifty ended in another state."}, "notes": ["A learned potential took the relaxation's first steps, and DFT finished it. No distortion of lower symmetry was looked for, except any that an order of spins or orbitals brings, so the crystal may be unstable against one.", "The hull is built from a list of measured and predicted phases of these elements, in the same method. Most of those were relaxed by a learned potential and then loosely by DFT, which in a few left the potential's cell as it was.", "The energies of the metals with a U, and of O₂, F₂ and Cl₂, each have a shift that is fitted to measured formation enthalpies.", "In our tests on fluorides of Cr and Co, the method favoured the metal's higher valence by about 0.2 eV per metal atom, which bears on the energy above the hull.", "The formation energy is relative to Cu's fitted energy, Fe's fitted energy and F₂'s fitted energy.", "In our tests on five chlorides and bromides, the gap in r²SCAN with a U was up to 1.5 eV too narrow. We have tested no fluoride, whose gap may be several eV too narrow.", "r²SCAN+U can choose the wrong magnetic order, or give one to a crystal that really has none.", "Where Cu is beyond divalent, the gap and the moments can be false: r²SCAN with a U gave both to LaCuO₃, whose films are paramagnetic metals (Wang et al., arXiv:2504.07369, 2025)."], "values": {"formation_energy_eV_per_atom": -2.093, "energy_above_hull_meV_per_atom": 21, "band_gap_eV": 1.52, "gap_is_direct": false, "least_direct_gap_eV": 1.95, "density_g_per_cm3": 3.57, "volume_Å3_per_atom": 13.56, "magnetic_order": "ferrimagnetic", "kind_of_order_is_decided_in_this_method": true, "net_moment_μB_per_formula_unit": 3.0, "dimensions_of_bonding": 3, "is_polar": false, "nearest_neighbours_Å": {"Cu–F": 1.88, "Fe–F": 1.9}, "neighbours": {"Cu": "6 F at 1.88 Å [CuF₆ octahedron]", "Fe": "6 F at 1.90 Å [FeF₆ octahedron]", "F": "1 Cu at 1.88 Å and 1 Fe at 1.90 Å (Cu–F–Fe 180°)"}, "shortest_distances_of_other_pairs_Å": {"Cu–Fe": 3.79}, "lowest_mixture_of_other_formulas": [{"formula": "CuF3", "space_group": "R-3c", "share_of_atoms": 0.5, "formation_energy_eV_per_atom": -1.573, "structure_is_from": "our own calculations"}, {"formula": "FeF3", "space_group": "R-3c", "share_of_atoms": 0.5, "formation_energy_eV_per_atom": -2.638, "structure_is_from": "the Materials Project"}], "energy_above_that_mixture_meV_per_atom": 12}, "structure": {"cell": {"a": 7.571}, "sites": [["Cu", "4a", 0, 0, 0], ["Fe", "4b", 0.5, 0.5, 0.5], ["F", "24e", 0.2486, 0, 0]], "relaxed_in": "r²SCAN+U (U = 3 eV on Cu and 2.5 eV on Fe)", "before_relaxation": {"source": "a calculated one from the Alexandria database", "space_group": "Fm-3m", "cell": {"a": 7.667}, "sites": [["Cu", "4a", 0, 0, 0], ["Fe", "4b", 0.5, 0.5, 0.5], ["F", "24e", 0.2494, 0, 0]]}}, "notes_on_the_results": {"notes": ["Through its 6 F, Cu shares corners with 6 Fe. Through its 6 F, Fe shares corners with 6 Cu.", "The crystal lies 21 meV per atom above another structure of this formula, one from our own calculations in space group R-3. That structure has a formation energy of −2.114 eV per atom and 11.9 Å³ per atom, and is listed with 8 atoms in its primitive cell. On its own mesh of k-points, that structure's gap is 1.8 eV in r²SCAN+U (a full calculation may find another magnetic order, and a gap that differs by about 1 eV).", "The relaxed crystal is itself among the listed phases, one from Alexandria.", "Occupations of the d shells' natural orbitals, out of 1 for each spin, with U = 3 eV on Cu and 2.5 eV on Fe: Cu, majority 0.99 × 5 and minority 0.99 × 3, 0.42 × 2; Fe, majority 0.99 × 3, 0.96 × 2 and minority 0.20 × 2, 0.09 × 3.", "The band gap is indirect, from L to X. Both edges of the gap belong to the majority spin. The least direct gap within one spin lies at X."]}, "run_times": {"relaxation_and_ground_state": ["The learned potential PET-OMat, first guess at the structure, which DFT may not use (8 atoms): 9 s on 4 vCPUs (AMD EPYC).", "r²SCAN+U single point, 15 runs (spin-polarised): from 4 s to 29 s (both of those: 8 atoms, 5×5×5 k-mesh) on 4 vCPUs, summing to 3.1 min.", "r²SCAN+U search for the lowest filling of the orbitals (8 atoms, 3×3×3 k-mesh, spin-polarised, light settings): 22 s on 4 vCPUs (Intel Xeon 6975P-C).", "r²SCAN+U relaxation, 2 runs (8 atoms, spin-polarised): 6 s (5×5×5 k-mesh, 5 steps) and 11 s (6×6×6 k-mesh, 6 steps) on 4 vCPUs (Intel Xeon 6975P-C).", "r²SCAN+U single point (8 atoms, 6×6×6 k-mesh, light settings): 10 s on 4 vCPUs (AMD EPYC).", "r²SCAN+U single point with band energies, 2 runs (8 atoms, 7×7×7 k-mesh, spin-polarised): 7 s (bands at 7 k-points) and 12 s (bands at 31 k-points) on 4 vCPUs (Intel Xeon).", "Together these used 18 vCPU-minutes."]}}